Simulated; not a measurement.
{"formula": "Tl2CrNp2S6", "space_group": "C2/m", "property": "Mössbauer parameters", "of": {"nucleus": "237Np"}, "method": {"name": "r²SCAN+rVV10", "program": "dft", "known_error": "In our tests its isomer shifts missed 6 measured ones by 6 mm/s on average, of a range of 92."}, "notes": ["The parameters are for atoms at rest. They are calculated with harder PAW data than usual. Velocities are for the γ ray of 59.54 keV. The coupling is eQVzz, for the ground level's tabulated quadrupole moment Q of +3886 mb (Stone, IAEA, INDC(NDS)-0833, 2021).", "The isomer shift is against NpAl₂, from the density at the nucleus by a straight line that is fitted to the measured shifts of 6 sites. So few sites, of which only one is in a metal, make the known error itself unsure. The one of Np(VI) was missed by 16 mm/s when it was left out of the fit. We haven't compared this nucleus's calculated couplings with measured ones.", "Spin–orbit coupling is left out, which can move the gradients at and beside Tl and Np. In our tests it moved some heavy elements' by next to nothing, and Bi's in Bi₂Se₃ by over half.", "The gradients are those of the magnetic state, whose order, uneven filling of the orbitals or slight distortion can give a site a gradient or an asymmetry that the structure's symmetry forbids.", "A range runs over a site's atoms, which the magnetic state makes differ.", "The remaining notes are on the crystal's structure and ground state.", "A partly filled 5f shell has several states in r²SCAN, and a calculation can end in one that is up to 0.1 eV per atom above the lowest, with another gap and another ranking of the magnetic orders.", "The ground state's moments on neptunium are the spins alone, without the orbital moments that spin–orbit coupling brings. The real moments on neptunium, and their order, may be quite different, or they may vanish.", "r²SCAN puts the filled 5f levels of neptunium too high and the empty ones too low, so the real gap may be much wider than r²SCAN's. The ground state leaves out spin–orbit coupling, which may narrow or close its gap.", "r²SCAN+rVV10 can choose the wrong magnetic order, or give one to a crystal that really has none."], "caution": "The crystal's structure or ground state is in some doubt; see the notes after the results.", "values": {"sites": {"Np": {"isomer_shift_mm_per_s": {"from": -3, "to": 14}, "quadrupole_coupling_mm_per_s": null}}}, "structure": {"cell": {"a": 6.765, "b": 11.485, "c": 7.779, "beta": 107.26}, "sites": [["Tl", "4g", 0, 0.1729, 0], ["Cr", "2c", 0, 0, 0.5], ["Np", "4h", 0, 0.3321, 0.5], ["S", "4i", 0.2339, 0, 0.307], ["S", "8j", 0.2217, 0.1524, 0.6913]], "relaxed_in": "r²SCAN+rVV10", "starting_structure": "a calculated one from the Alexandria database"}, "ground_state": {"method": "r²SCAN+rVV10", "program": "dft", "energy_above_hull_meV_per_atom": null, "magnetic_order": "ferromagnetic"}, "notes_on_the_results": {"notes": ["At Np the calculation gives a quadrupole coupling eQVzz of +33.11 to +38.54 mm/s, from Vzz = +16.9 to +19.7 and η = 0.14 to 0.54, with Vzz in 10²¹ V/m².", "No quadrupole coupling is given as a value, since the f shell may be partly filled, and this calculation can't be relied on for which of its orbitals are filled.", "No hyperfine field is given, since at Np it usually comes mostly from the 5f electrons' orbital moment, which needs spin–orbit coupling.", "The remaining notes are on the crystal's structure and ground state.", "An order of the f orbitals shifts atoms by up to 0.05 Å, which is averaged out in the structure that is given.", "The d and f electrons can settle in several states here, and a plain start needn't reach the lowest. So after a first relaxation and search of the magnetic orders, the DFT code searched for it, on coarse settings and with no symmetry imposed. The r²SCAN+rVV10 structure and order were then found again, starting from that search's orbitals, which may have less symmetry than the structure that is given. A lower state may still exist, as in a larger cell. The crystal isn't compared with competing phases, since their orbitals weren't searched in that way. The ground state wasn't run with spin–orbit coupling, since such a run can't be started from chosen orbitals here."]}, "run_times": {"this_property": ["r²SCAN+rVV10 single point with electric field gradients (11 atoms, 192 k-points, spin-polarised, 800 eV cutoff): 4.5 min on 16 vCPUs (Intel Xeon)."]}}